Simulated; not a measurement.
{"formula": "Ca6Pd2Bi", "space_group": "Immm", "property": "electric field gradients and quadrupole couplings", "method": {"name": "r²SCAN", "program": "our DFT code", "known_error": "In our tests on 74 crystals, 83 quadrupole couplings of various elements lay typically 10% from the measured ones, and within 25% four times in five, though small ones can be far off."}, "notes": ["The gradients are for atoms at rest. Vzz is the tensor's principal value of largest size. A coupling is the size of eQVzz/h, for the isotope's tabulated quadrupole moment Q (Stone, IAEA, INDC(NDS)-0833, 2021, and for Bi arXiv:2503.19488). A site's number counts its element's sites in the structure's order. The gradients are calculated with harder PAW data than usual, which can change the gradients at elements other than Bi by about a tenth.", "Spin–orbit coupling is left out, which can move the gradients at and beside Bi. In our tests it moved some heavy elements' by next to nothing, and Bi's in Bi₂Se₃ by over half."], "caution": "Some of these results are doubtful; see the notes after them.", "values": {"sites": {"Ca1": {"Vzz_1e21_V_per_m2": 0.99, "asymmetry": 0.62, "isotope": "43Ca", "quadrupole_coupling_size_MHz": 0.975, "highest_NQR_line_MHz": 0.201}, "Ca2": {"Vzz_1e21_V_per_m2": -0.91, "asymmetry": 0.52, "isotope": "43Ca", "quadrupole_coupling_size_MHz": 0.898, "highest_NQR_line_MHz": 0.187}, "Ca3": {"Vzz_1e21_V_per_m2": -2.58, "asymmetry": 0.48, "isotope": "43Ca", "quadrupole_coupling_size_MHz": 2.54, "highest_NQR_line_MHz": 0.532}, "Pd1": {"Vzz_1e21_V_per_m2": 8.75, "asymmetry": 0.81, "isotope": "105Pd", "quadrupole_coupling_size_MHz": 140, "highest_NQR_line_MHz": 38.1}, "Pd2": {"Vzz_1e21_V_per_m2": 4.97, "asymmetry": 0.08, "isotope": "105Pd", "quadrupole_coupling_size_MHz": 79.3, "highest_NQR_line_MHz": 23.8}, "Bi1": {"Vzz_1e21_V_per_m2": 13.0, "asymmetry": 0.77, "Vzz_axis": "along b", "isotope": "209Bi", "quadrupole_coupling_size_MHz": 133, "highest_NQR_line_MHz": 21.1}, "Bi2": {"Vzz_1e21_V_per_m2": 19.5, "asymmetry": 0.81, "Vzz_axis": "along b (towards a neighbouring Pd)", "isotope": "209Bi", "quadrupole_coupling_size_MHz": 199, "highest_NQR_line_MHz": 31.4}}}, "structure": {"cell": {"a": 9.684, "b": 10.24, "c": 10.776}, "sites": [["Ca", "8l", 0, 0.2914, 0.2351], ["Ca", "8m", 0.1911, 0, 0.1676], ["Ca", "8n", 0.288, 0.3212, 0], ["Pd", "4g", 0, 0.1479, 0], ["Pd", "4i", 0, 0, 0.3731], ["Bi", "2b", 0, 0.5, 0.5], ["Bi", "2d", 0.5, 0, 0.5]], "relaxed_in": "r²SCAN", "starting_structure": "a calculated one from the Alexandria database"}, "ground_state": {"method": "r²SCAN", "program": "our DFT code", "energy_above_hull_meV_per_atom": 59, "magnetic_order": "none"}, "notes_on_the_results": {"notes": ["By Löwdin's projections, Bi1's p orbital along the axis of Vzz holds 1.37 electrons, and the two across it 1.41 each on average; Bi2's p orbital along the axis of Vzz holds 1.29 electrons, and the two across it 1.40 each on average. These counts move charge from anions to cations, so they compare only between sites with like neighbours, and to about 0.03 electron. In our tests an imbalance of under 0.2 electron followed the gradient poorly.", "The gradient at Pd1 and Pd2 is what is left of large parts that cancel. In our repeats of gradients over 0.3 × 10²¹ V/m² that passed our other checks, our DFT code's and VASP's sizes differed by over a quarter at 3 of 36 sites of Pd and 12 of 55 of Pt.", "At Ca1, Ca2, Ca3, Pd1 and Pd2, a coarser mesh of k-points may change the gradient by up to a quarter, or by 0.04 × 10²¹ V/m² where it is small.", "Where the asymmetry is near 1, Vzz's sign and axis say little."]}, "run_times": {"this_property": ["Our DFT code, r²SCAN single point with electric field gradients, 2 runs (18 atoms, 800 eV cutoff): 69 s (192 k-points) and 1.9 min (7×7×7 k-mesh) on 16 vCPUs (Intel Xeon).", "Our DFT code, r²SCAN single point (18 atoms, 192 k-points): 48 s on 16 vCPUs (Intel Xeon).", "Together these used 62 vCPU-minutes."]}}